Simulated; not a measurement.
{"formula": "TiInBi", "space_group": "Ima2", "property": "Bader charges", "method": {"name": "r²SCAN, with Bader's analysis of the density", "program": "our DFT code", "known_error": "In our tests on over 100 crystals, our DFT code's and VASP's mean charges of an element differed by 0.01 e in the median, and by about 0.3 e at most, in perchlorates, where our DFT code's match a calculation with all the electrons."}, "notes": ["A Bader charge is not an oxidation state: in a salt it's usually smaller, and in an alloy it also counts how the atoms share the space.", "Our own script averages the atoms' charges, and gives any maximum of the density on a bond between two like atoms of a non-metal or metalloid to those atoms.", "Electrons between the atoms, as in an electride, count as an atom's unless the density has a maximum there.", "The values leave out spin–orbit coupling.", "The remaining notes are on the crystal's structure and ground state.", "r²SCAN can give a metal moments that are too large, or that the real one lacks, and can choose the wrong order."], "structure": {"cell": {"a": 5.662, "b": 7.12, "c": 7.088}, "sites": [["Ti", "4a", 0, 0, 0], ["In", "4b", 0.25, 0.1748, 0.3241], ["Bi", "4b", 0.25, 0.6644, 0.1619]], "relaxed_in": "r²SCAN", "starting_structure": "a calculated one from the Alexandria database"}, "values": {"mean_charges_e": {"Ti": 0.98, "In": -0.32, "Bi": -0.66}, "mean_basin_volumes_Å3": {"Ti": 13.3, "In": 26.4, "Bi": 31.8}}, "ground_state": {"method": "r²SCAN", "program": "our DFT code", "energy_above_hull_meV_per_atom": 107, "magnetic_order": "antiferromagnetic"}, "run_times": {"this_property": ["Our DFT code, r²SCAN single point with Bader charges (12 atoms, 320 k-points, spin-polarised): 3.6 min on 16 vCPUs (Intel Xeon)."]}}